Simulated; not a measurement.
{"material": "MgAu on β-Ga₂O₃(001)", "family": "contacts to zinc oxide and gallium oxide", "design": {"semiconductor": "beta-Ga2O3", "face": "(001)", "contact": "MgAu"}, "name": "MgAu on β-Ga₂O₃(001)", "semiconductor": "beta-Ga2O3", "semiconductor_face": "(001)", "contact": "MgAu", "contact_structure": "relaxed from COD 1510230", "contact_space_group": "Pm-3m", "spin": "none, so any magnetic order is left out", "terminating_element": null, "segregated_element": null, "method": "Periodic cells of alternating semiconductor and contact, each with two interfaces and its own orientation of the contact, which takes the strain. The learned potential PET-MAD chose each cell's endings and arrangement. The DFT code then relaxed all but the semiconductor's middle in r²SCAN (PAW, 480 eV). A barrier joins r²SCAN's Fermi level to the bulk's HSE06 band edges through the electrostatic potential in that middle. It and the interface energy are means of the cell's two interfaces. The interface energy is against the bulk semiconductor and the strained contact, whose strain energy is the learned potential's, at the chemical potentials given, which are in the middle of any range that is left free, and against the pure element for any added atoms. That with no reservoir has each cell at the potentials that favour it least, of those that the two crystals allow. A relaxation has settled once its forces are under 0.12 eV/Å and the next step promises under 0.03 eV, or once they are under 0.35 eV/Å and two steps have gained under 0.03 eV.", "check_against_measurements": {"summary": "This method failed its comparison with measurements on such contacts. Against published electron barriers of 28 contacts on ZnO and β-Ga₂O₃, it was 0.57 eV off (root mean square), and 0.28 eV too low on average. The difference between two contacts was 0.75 eV off, which is worse than the 0.25 eV of predicting none, as it makes barriers vary with the metal far more than measured ones do. Compounds and interface energies are unchecked. That comparison came before the search was made to favour stoichiometric faces, and a rerun of most of its cases was still worse than predicting none. The calculated gaps of ZnO and β-Ga₂O₃ are only 2.50 and 4.19 eV, against a measured 3.35 (as quoted in Allen's thesis, University of Canterbury, 2008) and 4.88 (as quoted by Mock et al., Physical Review B 96, 245205, 2017), so hole barriers are probably too low. So these values are this method's, and aren't known to be a real contact's.", "properties": {}}, "notes": ["every interface is clean and at 0 K; the search lets the outer 3 to 4 Å of each crystal mix, which for a reactive metal can take up most or all of the contact, as that may be only 11 Å thick", "the search is short and can miss the lowest arrangement, and the barriers have no image lowering or band bending", "the k-mesh is shifted to leave out the zone's centre, so states at a band's very edge aren't sampled; a negative barrier means that the Fermi level lies in the band, and its size is rough", "in choosing the cells, any more or less O than a stoichiometric face has was priced at whichever end of the semiconductor's range of chemical potentials favours it least"], "caution": "Some of these results are doubtful; see the notes after them.", "electron_barrier_eV": 0.01, "hole_barrier_eV": 4.17, "hse06_band_gap_eV": 4.19, "interface_energy_J_per_m2": -1.67, "interface_energy_with_no_reservoir_J_per_m2": 0.36, "values_are": "means over the cells", "cells_without_a_result": 0, "barrier_standard_error_eV": 0.27, "barrier_standard_error_is": "from the 0.27 eV by which such a contact's cells usually scatter", "chemical_potentials_against_the_elements_eV": {"Ga": -2.61, "O": -1.74, "Mg": -0.61, "Au": -0.61}, "cells": [{"contact_face": "(110)", "contact_strains_percent": [-1.5, -6.3], "area_angstrom2": 55.9, "formula": "Au21Ga48Mg27O78", "electron_barrier_eV": 0.01, "hole_barrier_eV": 4.17, "interface_energy_J_per_m2": -1.67, "rough_electron_barriers_at_the_semiconductors_upper_and_lower_faces_from_the_field_in_its_middle_eV": [-0.13, 0.15], "k_mesh": [4, 4, 1], "largest_force_eV_per_angstrom": 0.057, "relaxation_settled": true, "thickest_mixed_layer_angstrom": 0.0, "contact_atoms": 48, "contact_atoms_over_3.6_angstrom_from_the_semiconductors": 31, "structure_from_the_learned_potential": {"lattice_angstrom": [[4.557, 6.128, 0.0], [-4.557, 6.128, 0.0], [-0.199, 1.804, 38.96]], "species": ["Mg", "Mg", "Mg", "Mg", "Au", "Au", "Au", "Au", "Au", "Au", "Mg", "Mg", "Mg", "Mg", "Mg", "O", "O", "O", "O", "O", "O", "Ga", "O", "O", "Ga", "Ga", "O", "Ga", "Ga", "Ga", "O", "O", "O", "O", "O", "O", "Ga", "Ga", "Ga", "O", "O", "O", "Ga", "Ga", "Ga", "O", "O", "O", "O", "O", "O", "Ga", "Ga", "Ga", "O", "O", "O", "Ga", "Ga", "Ga", "O", "O", "O", "O", "O", "O", "Ga", "Ga", "Ga", "O", "O", "O", "Ga", "Ga", "Ga", "O", "O", "O", "O", "O", "O", "Ga", "Ga", "Ga", "O", "O", "O", "Ga", "Ga", "Ga", "O", "O", "O", "O", "O", "O", "Ga", "Ga", "Ga", "O", "O", "O", "Ga", "Ga", "Ga", "O", "O", "O", "O", "O", "O", "Ga", "Ga", "Ga", "O", "O", "O", "Ga", "Ga", "Ga", "O", "O", "O", "O", "O", "O", "Ga", "Ga", "Ga", "Ga", "O", "O", "Ga", "O", "Ga", "O", "O", "O", "O", "O", "Mg", "O", "Mg", "Mg", "Mg", "Mg", "Mg", "Au", "Au", "Au", "Au", "Mg", "Mg", "Au", "Mg", "Au", "Au", "Mg", "Au", "Au", "Au", "Au", "Mg", "Mg", "Mg", "Mg", "Au", "Au", "Au", "Au", "Mg", "Mg", "Mg", "Mg"], "cartesian_positions_angstrom": [[-1.535, 5.753, -15.638], [-1.517, 8.951, -15.51], [3.054, 5.826, -15.555], [-1.52, 2.822, -15.474], [0.744, 10.467, -15.163], [0.778, 4.343, -15.164], [0.772, 7.388, -15.136], [0.747, 1.277, -15.105], [-1.511, 7.172, -13.488], [3.033, 7.276, -13.359], [-3.057, 4.994, -12.405], [0.017, 4.997, -12.4], [3.038, 4.802, -12.252], [0.805, 1.823, -12.122], [0.71, 7.951, -12.118], [-1.519, 3.946, -11.912], [0.067, 9.863, -11.804], [1.452, 3.735, -11.807], [-3.117, 6.338, -10.869], [0.074, 6.338, -10.864], [3.036, 6.014, -10.666], [-1.52, 3.336, -10.202], [1.522, 8.399, -10.089], [-0.004, 2.271, -10.092], [-0.006, 9.469, -9.978], [1.524, 3.342, -9.981], [-1.52, 8.446, -9.88], [-1.522, 6.524, -9.666], [-0.029, 0.37, -9.544], [1.544, 6.498, -9.541], [-1.521, 4.683, -8.932], [0.029, 10.801, -8.768], [1.487, 4.672, -8.769], [-3.042, 6.739, -8.185], [0.004, 6.738, -8.183], [3.038, 6.736, -8.134], [-3.033, 4.866, -7.409], [-0.006, 4.866, -7.409], [3.038, 4.869, -7.337], [1.517, 9.054, -7.229], [0.001, 2.926, -7.229], [-1.519, 9.066, -7.161], [0.0, 8.057, -6.824], [-3.04, 8.057, -6.826], [3.037, 8.084, -6.815], [-1.519, 5.195, -6.291], [0.014, 11.359, -6.259], [1.505, 5.231, -6.259], [3.038, 7.627, -5.058], [0.001, 7.614, -5.06], [-3.04, 7.614, -5.061], [-1.519, 4.751, -4.484], [0.0, 10.878, -4.484], [1.519, 4.751, -4.484], [-1.519, 9.885, -4.196], [0.0, 3.757, -4.196], [1.519, 9.885, -4.196], [-1.519, 7.976, -3.866], [0.0, 1.848, -3.866], [1.519, 7.976, -3.866], [-1.519, 6.085, -3.178], [0.0, 12.213, -3.178], [1.519, 6.085, -3.178], [3.038, 8.141, -2.462], [0.0, 8.141, -2.462], [-3.038, 8.141, -2.462], [3.038, 6.251, -1.775], [0.0, 6.251, -1.775], [-3.038, 6.251, -1.775], [3.038, 4.341, -1.445], [0.0, 4.341, -1.445], [-3.038, 4.341, -1.445], [-1.519, 3.348, -1.156], [0.0, 9.476, -1.156], [1.519, 3.348, -1.156], [-1.519, 6.604, -0.616], [0.0, 0.476, -0.616], [1.519, 6.604, -0.616], [-1.519, 2.88, 0.616], [0.0, 9.008, 0.616], [1.519, 2.88, 0.616], [-1.519, 6.136, 1.156], [0.0, 0.008, 1.156], [1.519, 6.136, 1.156], [3.038, 5.143, 1.445], [0.0, 5.143, 1.445], [-3.038, 5.143, 1.445], [-1.519, 9.361, 1.775], [0.0, 3.233, 1.775], [1.519, 9.361, 1.775], [-1.519, 7.471, 2.462], [0.0, 1.343, 2.462], [1.519, 7.471, 2.462], [-1.519, 3.399, 3.178], [0.0, 9.527, 3.178], [1.519, 3.399, 3.178], [3.038, 7.636, 3.866], [0.0, 7.636, 3.866], [-3.038, 7.636, 3.866], [3.038, 5.727, 4.196], [0.0, 5.727, 4.196], [-3.038, 5.727, 4.196], [-1.519, 4.734, 4.484], [0.0, 10.861, 4.484], [1.519, 4.734, 4.484], [-1.514, 7.982, 5.059], [-0.004, 1.868, 5.066], [1.52, 8.003, 5.059], [-1.522, 4.306, 6.302], [0.014, 10.393, 6.265], [1.504, 4.245, 6.254], [-1.509, 7.521, 6.815], [1.525, 7.56, 6.816], [-0.005, 1.418, 6.829], [-3.039, 6.56, 7.202], [3.03, 6.538, 7.186], [0.02, 6.557, 7.243], [3.034, 4.592, 7.342], [0.0, 4.614, 7.407], [-3.041, 4.645, 7.417], [-1.498, 8.866, 8.12], [1.526, 8.89, 8.17], [-0.014, 2.743, 8.186], [1.493, 4.753, 8.758], [0.03, 10.954, 8.794], [-1.487, 4.845, 8.976], [-0.031, 9.114, 9.52], [-1.517, 2.976, 9.597], [1.529, 2.942, 9.604], [1.544, 6.122, 9.905], [3.039, 7.182, 9.924], [-3.024, 7.18, 10.007], [0.006, 12.278, 10.032], [0.035, 7.219, 10.119], [-1.508, 6.192, 10.26], [-1.507, 9.511, 10.658], [1.496, 9.328, 10.816], [-0.016, 3.12, 10.886], [1.505, 5.69, 11.701], [0.0, 11.908, 11.872], [1.048, 7.72, 12.004], [-1.546, 5.648, 12.062], [3.031, 4.504, 12.258], [0.052, 4.486, 12.367], [0.023, 1.622, 12.37], [-3.111, 4.461, 12.357], [-1.495, 6.761, 13.79], [-0.039, 9.034, 14.092], [1.563, 2.98, 14.094], [-1.695, 2.705, 14.309], [1.278, 6.263, 14.365], [0.742, 10.641, 16.156], [0.317, 1.487, 16.05], [-1.855, 6.263, 16.433], [0.108, 4.47, 15.995], [2.884, 5.934, 16.546], [-1.664, 9.193, 16.55], [0.643, 7.645, 16.498], [0.562, 6.056, 18.777], [0.611, 9.207, 18.755], [-3.983, 6.122, 18.626], [0.544, 3.051, 18.382], [-1.706, 7.651, 18.818], [2.85, 4.561, 18.854], [2.86, 7.655, 18.708], [-1.701, 4.554, 18.653], [-1.697, 6.031, 21.039], [-1.703, 9.17, 21.112], [2.84, 6.14, 21.091], [-1.722, 3.053, 21.083], [0.573, 1.518, 21.116], [0.578, 4.54, 21.274], [0.56, 7.636, 21.228], [0.558, 10.715, 21.274]]}, "structure_relaxed_in_r2scan": {"lattice_angstrom": [[4.557, 6.128, 0.0], [-4.557, 6.128, 0.0], [-0.178, 1.779, 39.006]], "species": ["Mg", "Mg", "Mg", "Mg", "Au", "Au", "Au", "Au", "Au", "Au", "Mg", "Mg", "Mg", "Mg", "Mg", "O", "O", "O", "O", "O", "O", "Ga", "O", "O", "Ga", "Ga", "O", "Ga", "Ga", "Ga", "O", "O", "O", "O", "O", "O", "Ga", "Ga", "Ga", "O", "O", "O", "Ga", "Ga", "Ga", "O", "O", "O", "O", "O", "O", "Ga", "Ga", "Ga", "O", "O", "O", "Ga", "Ga", "Ga", "O", "O", "O", "O", "O", "O", "Ga", "Ga", "Ga", "O", "O", "O", "Ga", "Ga", "Ga", "O", "O", "O", "O", "O", "O", "Ga", "Ga", "Ga", "O", "O", "O", "Ga", "Ga", "Ga", "O", "O", "O", "O", "O", "O", "Ga", "Ga", "Ga", "O", "O", "O", "Ga", "Ga", "Ga", "O", "O", "O", "O", "O", "O", "Ga", "Ga", "Ga", "O", "O", "O", "Ga", "Ga", "Ga", "O", "O", "O", "O", "O", "O", "Ga", "Ga", "Ga", "Ga", "O", "O", "Ga", "O", "Ga", "O", "O", "O", "O", "O", "Mg", "O", "Mg", "Mg", "Mg", "Mg", "Mg", "Au", "Au", "Au", "Au", "Mg", "Mg", "Au", "Mg", "Au", "Au", "Mg", "Au", "Au", "Au", "Au", "Mg", "Mg", "Mg", "Mg", "Au", "Au", "Au", "Au", "Mg", "Mg", "Mg", "Mg"], "cartesian_positions_angstrom": [[-1.581, 5.749, -15.687], [-1.536, 8.98, -15.501], [3.073, 5.825, -15.598], [-1.519, 2.846, -15.492], [0.732, 10.457, -15.055], [0.761, 4.38, -15.143], [0.776, 7.407, -15.187], [0.741, 1.308, -15.187], [-1.516, 7.148, -13.518], [3.04, 7.273, -13.386], [-3.049, 5.008, -12.426], [0.019, 5.017, -12.429], [3.045, 4.81, -12.287], [0.804, 1.858, -12.212], [0.718, 7.988, -12.208], [-1.512, 4.009, -11.838], [0.076, 9.875, -11.773], [1.449, 3.75, -11.785], [-3.114, 6.342, -10.839], [0.077, 6.345, -10.836], [3.038, 5.961, -10.608], [-1.516, 3.336, -10.184], [1.533, 8.4, -10.037], [-0.007, 2.273, -10.039], [-0.003, 9.462, -9.984], [1.527, 3.34, -9.994], [-1.519, 8.446, -9.814], [-1.519, 6.52, -9.719], [-0.023, 0.368, -9.563], [1.545, 6.496, -9.56], [-1.518, 4.692, -8.884], [0.035, 10.784, -8.738], [1.484, 4.656, -8.74], [-3.054, 6.736, -8.146], [0.017, 6.736, -8.145], [3.039, 6.731, -8.1], [-3.028, 4.881, -7.419], [-0.01, 4.88, -7.42], [3.038, 4.876, -7.358], [1.521, 9.068, -7.148], [-0.002, 2.94, -7.149], [-1.519, 9.076, -7.079], [0.002, 8.059, -6.827], [-3.04, 8.06, -6.828], [3.038, 8.078, -6.814], [-1.519, 5.21, -6.264], [0.011, 11.363, -6.238], [1.508, 5.235, -6.238], [3.038, 7.638, -5.028], [0.002, 7.629, -5.033], [-3.04, 7.63, -5.034], [-1.519, 4.751, -4.484], [0.0, 10.878, -4.484], [1.519, 4.751, -4.484], [-1.519, 9.885, -4.196], [0.0, 3.757, -4.196], [1.519, 9.885, -4.196], [-1.519, 7.976, -3.866], [0.0, 1.848, -3.866], [1.519, 7.976, -3.866], [-1.519, 6.085, -3.178], [0.0, 12.213, -3.178], [1.519, 6.085, -3.178], [3.038, 8.141, -2.462], [0.0, 8.141, -2.462], [-3.038, 8.141, -2.462], [3.038, 6.251, -1.775], [0.0, 6.251, -1.775], [-3.038, 6.251, -1.775], [3.038, 4.341, -1.445], [0.0, 4.341, -1.445], [-3.038, 4.341, -1.445], [-1.519, 3.348, -1.156], [0.0, 9.476, -1.156], [1.519, 3.348, -1.156], [-1.519, 6.604, -0.616], [0.0, 0.476, -0.616], [1.519, 6.604, -0.616], [-1.519, 2.88, 0.616], [0.0, 9.008, 0.616], [1.519, 2.88, 0.616], [-1.519, 6.136, 1.156], [0.0, 0.008, 1.156], [1.519, 6.136, 1.156], [3.038, 5.143, 1.445], [0.0, 5.143, 1.445], [-3.038, 5.143, 1.445], [-1.519, 9.361, 1.775], [0.0, 3.233, 1.775], [1.519, 9.361, 1.775], [-1.519, 7.471, 2.462], [0.0, 1.343, 2.462], [1.519, 7.471, 2.462], [-1.519, 3.399, 3.178], [0.0, 9.527, 3.178], [1.519, 3.399, 3.178], [3.038, 7.636, 3.866], [0.0, 7.636, 3.866], [-3.038, 7.636, 3.866], [3.038, 5.727, 4.196], [0.0, 5.727, 4.196], [-3.038, 5.727, 4.196], [-1.519, 4.734, 4.484], [0.0, 10.861, 4.484], [1.519, 4.734, 4.484], [-1.514, 7.97, 5.03], [-0.004, 1.855, 5.038], [1.519, 7.989, 5.031], [-1.521, 4.296, 6.278], [0.018, 10.391, 6.246], [1.509, 4.236, 6.232], [-1.508, 7.526, 6.816], [1.525, 7.559, 6.816], [-0.004, 1.416, 6.829], [-3.037, 6.547, 7.121], [3.031, 6.527, 7.099], [0.018, 6.543, 7.164], [3.039, 4.584, 7.36], [0.0, 4.601, 7.413], [-3.035, 4.636, 7.433], [-1.487, 8.872, 8.089], [1.524, 8.89, 8.136], [-0.013, 2.746, 8.147], [1.495, 4.763, 8.728], [0.032, 10.962, 8.777], [-1.495, 4.833, 8.933], [-0.025, 9.108, 9.542], [-1.516, 2.97, 9.622], [1.522, 2.945, 9.633], [1.54, 6.131, 9.9], [3.043, 7.176, 9.831], [-3.009, 7.174, 9.921], [0.011, 12.294, 10.04], [0.022, 7.209, 10.058], [-1.508, 6.184, 10.256], [-1.508, 9.533, 10.624], [1.494, 9.307, 10.795], [-0.012, 3.113, 10.859], [1.516, 5.684, 11.658], [0.011, 11.916, 11.846], [1.107, 7.689, 12.099], [-1.548, 5.615, 12.02], [3.031, 4.499, 12.274], [0.07, 4.482, 12.395], [0.018, 1.602, 12.487], [-3.112, 4.44, 12.391], [-1.484, 6.797, 13.757], [-0.07, 9.108, 14.08], [1.616, 3.004, 14.071], [-1.788, 2.584, 14.257], [1.173, 6.164, 14.416], [0.751, 10.631, 16.128], [0.281, 1.478, 15.951], [-1.853, 6.284, 16.425], [-0.017, 4.388, 15.936], [2.847, 5.946, 16.569], [-1.656, 9.194, 16.54], [0.647, 7.658, 16.524], [0.574, 6.087, 18.839], [0.586, 9.205, 18.908], [-3.987, 6.109, 18.48], [0.536, 3.048, 18.311], [-1.719, 7.647, 18.819], [2.841, 4.556, 18.857], [2.87, 7.655, 18.721], [-1.698, 4.561, 18.643], [-1.708, 6.023, 21.037], [-1.682, 9.164, 21.129], [2.865, 6.13, 21.095], [-1.715, 3.062, 21.083], [0.584, 1.511, 21.103], [0.586, 4.539, 21.279], [0.57, 7.612, 21.282], [0.563, 10.733, 21.351]]}}], "notes_on_the_results": {"notes": ["in cell 1 the two interfaces together hold much more O than the semiconductor's formula gives, as the search could add and remove atoms; a real contact with less O to draw on could have another barrier", "at electron barriers under 0.31 eV the Fermi level is inside r²SCAN's own conduction band, whose electrons may hold the barrier up", "a negative interface energy may mean that the two crystals gain by reacting, or may come from where a free chemical potential was put in its range. The barrier is that of the arrangements found, and another search could give a different one", "the search could add or remove atoms at the chemical potentials given, as if from a reservoir, and the interface energy includes what that gained; had the two crystals been their only source, with pure elements left over, the same cells would give 0.36 J/m², or less if those elements reacted in turn", "the valence edge is the highest level on the k-mesh, without spin–orbit coupling, so the gap and the hole barrier may be a little over this method's converged values"]}, "run_times": ["structure search with the learned potential PET-MAD (174 atoms): 950 s on 16 vCPUs (AMD EPYC).", "r²SCAN relaxation (174 atoms): 326 s on 16 vCPUs (AMD EPYC).", "r²SCAN single point (174 atoms): 680 s on 16 vCPUs (AMD EPYC)."]}